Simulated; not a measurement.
{"formula": "CrFe2Pt", "space_group": "I4/mmm", "property": "magnetic ground state among collinear orders", "method": {"name": "r²SCAN", "program": "dft", "known_error": "On metals of V to Ni other than oxides and halides in our tests, it told rightly whether a magnet has a net moment or is an antiferromagnet in 82 of 96, made strong magnets' net moments 14% too large on average, and gave moments to 13 of 22 that have no magnetic order. Its competing phases and elements may have used any of our builds. Put on one zero, their energies agreed within 0.13 meV per atom in nine of ten, but about one magnetic run in fifty ended in another state."}, "notes": ["The moments are spins alone, and a site's is that within a sphere whose radius is about 0.4 of its atom's shortest bond.", "The values with spin–orbit coupling rest on a further run, with no atom moved and the spins started along c. All the others leave it out.", "Moments that are too large can reverse the polarisation's sign, as they do in iron.", "r²SCAN puts the magnetic metals Cr, Fe and Co too low in energy beside many of their compounds, so one that has been made can seem unstable, most of all where that element is among its competing phases.", "In our tests r²SCAN made most magnetic metals' net moments too large, a few by over half. A weak moment can be several times too large, and even a large one may not be real."], "caution": "Some of these results are doubtful; see the notes after them.", "structure": {"cell": {"a": 3.713, "c": 7.711}, "sites": [["Cr", "2a", 0, 0, 0], ["Fe", "4d", 0, 0.5, 0.25], ["Pt", "2b", 0, 0, 0.5]], "relaxed_in": "r²SCAN", "starting_structure": "a calculated one from the Alexandria database"}, "values": {"magnetic_order": "ferrimagnetic", "kind_of_order_is_decided_in_this_method": true, "net_moment_μB_per_formula_unit": 2.48, "magnetisation_T": 0.54, "site_moments_μB": {"Cr": -3.12, "Fe": 2.97, "Pt": 0.16}, "spin_polarisation_at_fermi_level_percent": -42, "with_spin_orbit": {"sizes_of_spin_moments_μB": {"Cr": 3.1, "Fe": 2.97, "Pt": 0.17}, "net_spin_moment_μB_per_formula_unit": 2.52}, "without_it_on_the_same_k_points": {"sizes_of_spin_moments_μB": {"Cr": 3.12, "Fe": 2.97, "Pt": 0.16}, "net_spin_moment_μB_per_formula_unit": 2.48}, "list_of_orders": [{"order": "the ground state's order (spins opposed in none of the Fe–Fe pairs at 2.63 Å, all of the Cr–Fe pairs at 2.68 Å and none of the Fe–Fe pairs at 3.85 Å)", "energy_meV_per_magnetic_atom": 0}, {"order": "spins opposed in none of the Fe–Fe pairs at 2.63 Å, half of the Cr–Fe pairs at 2.68 Å and all of the Fe–Fe pairs at 3.85 Å", "energy_meV_per_magnetic_atom": 205}, {"order": "spins opposed in half of the Fe–Fe pairs at 2.63 Å, 3/4 of the Cr–Fe pairs at 2.68 Å and half of the Fe–Fe pairs at 3.85 Å", "energy_meV_per_magnetic_atom": 236}, {"order": "spins opposed in all of the Fe–Fe pairs at 2.63 Å, half of the Cr–Fe pairs at 2.68 Å and all of the Fe–Fe pairs at 3.85 Å", "energy_meV_per_magnetic_atom": 294}]}, "ground_state": {"method": "r²SCAN", "program": "dft", "energy_above_hull_meV_per_atom": 41}, "notes_on_the_results": {"notes": ["By their coarse meshes of k-points, the list's energies can be several meV off.", "The polarisation is averaged over about 0.1 eV, and is negative since it favours the minority spin.", "Another structure of this formula, one from Alexandria in space group P4/mmm, lies 13 meV per atom below the crystal.", "Spins are parallel out to 2.63 Å, and opposed in all of the Cr–Fe pairs at 2.68 Å and in none of the Cr–Cr pairs at 3.71 Å.", "This is the lowest state found from nine collinear starts. The list's distances and energies, per Cr or Fe atom, are from rougher runs with fewer k-points, on the structure relaxed from parallel spins. Some spins of a parallel start turned over by themselves, so there is no relaxed parallel state to compare with. The list leaves out further states, from +258 up."]}}